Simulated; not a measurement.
{"formula": "ScCu2Zn2", "space_group": "P2_1/m", "property": "orbital make-up of the electronic states", "method": {"name": "r²SCAN, with Löwdin's projections of the states", "program": "our DFT code", "known_error": "In our tests on 61 crystals, our DFT code and VASP agreed within 0.05 eV on a centre and 1 point on a share nine times in ten, but another choice of orbitals often changes a share by 10 to 60% of itself, and typically moves a centre by 0.1 eV, or by 0.3 for an early metal's d and 0.7 for a metal's p."}, "notes": ["Our DFT code projects the states on free atoms' orbitals, made orthogonal by Löwdin's method, and our own script averages over energy, so counts and shares are approximate.", "A shell's centre is the mean energy of the middle 80% of its filled states, over all its element's atoms, and its marks are the means around their 10% and 90% points. Its count includes its share of the bonds, so a formally empty shell has one too.", "In our tests against measurement (in arXiv:1505.05245 and arXiv:2007.11150), r²SCAN put the d states of Zn and Cd 1.6 to 3.2 eV too high.", "Energies are from the Fermi level, and states are counted down to −12 eV, or −17 for Sc 3d and Zn 3d. A shell may have gaps between its marks, so its centre is a mean and needn't be a level. Weight in a distant band can pull a mark far out, and the centre too.", "Densities of states are of both spins, and are converged to about 5%, except beside narrow peaks and in dips. Those at the Fermi level are averaged over about 0.1 eV, so beside a steep edge they take in its tail.", "The d shell of Sc is wide enough to take in part of the neighbours' states, so its weight in the filled states and at the Fermi level can be too high."], "caution": "Some of these results are doubtful; see the notes after them.", "structure": {"cell": {"a": 4.673, "b": 4.258, "c": 7.904, "beta": 103.45}, "sites": [["Sc", "2e", 0.1932, 0.25, 0.2637], ["Cu", "2e", 0.0905, 0.25, 0.9142], ["Cu", "2e", 0.681, 0.25, 0.5279], ["Zn", "2e", 0.2302, 0.25, 0.637], ["Zn", "2e", 0.6189, 0.25, 0.9702]], "relaxed_in": "r²SCAN", "starting_structure": "a calculated one from the Alexandria database"}, "values": {"filled_shells": {"Sc 3d": {"electrons_per_atom": 2.1, "centre_eV": -2.02, "lower_mark_eV": -5.3, "upper_mark_eV": -0.2}, "Cu 3d": {"electrons_per_atom": 9.7, "centre_eV": -3.39, "lower_mark_eV": -4.2, "upper_mark_eV": -2.7}, "Zn 3d": {"electrons_per_atom": 10.0, "centre_eV": -7.33, "lower_mark_eV": -7.8, "upper_mark_eV": -6.9}}, "states_at_the_fermi_level_per_eV_per_atom": 0.36, "mean_states_per_eV_per_atom_in_ranges_from_the_fermi_level": {"−1.5 to 0 eV": 0.43, "−0.3 to 0 eV": 0.47, "0 to 0.3 eV": 0.32, "0 to 1.5 eV": 0.37}, "shares_at_the_fermi_level_percent": {"Sc 3d": 40, "Cu 3d": 7, "Zn 3d": 1, "the rest": 52}, "states_at_the_fermi_level_per_eV_per_atom_of_its_element": {"Sc 3d": 0.73, "Cu 3d": 0.065, "Zn 3d": 0.006}}, "ground_state": {"method": "r²SCAN", "program": "our DFT code", "energy_above_hull_meV_per_atom": 78, "magnetic_order": "none"}, "notes_on_the_results": {"notes": ["Within 1.5 eV of the Fermi level the density of states, per eV and atom and averaged over about 0.1 eV, is highest (0.59) at the upper end of that range. Within 1.5 eV of the Fermi level it is lowest (0.30) at +0.25 eV.", "The rest of the states lies in shells that aren't named, such as most elements' outer s, or in no orbital, as between the atoms. At the Fermi level it is so large that the named shells are a poor description. Most metals' empty p shells aren't projected on, so their neighbours' counts and shares take in part of that weight.", "The remaining notes are on the crystal's structure and ground state.", "Started from a learned potential's guess instead, DFT relaxes the crystal into another form, with space group P2_1/m and 14.72 Å³ per atom, which is 16 meV per atom lower, and which the energy above the hull doesn't count."]}, "run_times": {"this_property": ["Our DFT code, r²SCAN single point with density of states (10 atoms, 320 k-points, 2,160-point k-mesh for the density of states): 42 s on 16 vCPUs (AMD EPYC)."]}}